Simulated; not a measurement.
{"conductor": "Al3Sc (L12)", "boundary": "Σ5 (310)[001] symmetric tilt boundary", "disorientation_deg": 36.9, "guest": "Cl in place of Sc", "series": ["The resistance that guests add to the Σ5 (310)[001] symmetric tilt boundary of Al3Sc (L12)", "The resistance that Cl adds to conductors' grain boundaries"], "method": "Landauer transmission at zero bias between two semi-infinite perfect crystals, from plane-wave PAW DFT in our DFT code, in r²SCAN, PBEsol and LAK (the meta-GGA of Lebeda, Aschebrock and Kümmel), all on one structure. The junction's potential comes from a slab of 156 atoms, with about 15 Å or more of each crystal, k-points that span 38 Å or more, a Gaussian smearing of 0.1 eV and no search for lower electronic states. Each crystal's potential comes from a bulk run of its own. The plane waves fade out smoothly around 360 eV in r²SCAN, 390 eV in PBEsol and 570 eV in LAK. The conductance per area, G, is averaged over the electrons' energies at 300 K, with the atoms at rest, and is summed over 593 inequivalent k-points in r²SCAN, which the program refined. With G₁ and G₂ the perfect crystals' ballistic conductances, the specific resistance is 1/G − (1/G₁ + 1/G₂)/2, a formula that takes the arriving electrons' directions to be randomised. 1 fΩ m² is 10⁻¹⁵ Ω m². Those sizes and methods are of the cell with 1.89 guests per nm². The clean boundary has the same cutoffs, in its own repeat.", "structure_found_by": "The clean boundary is flat, ordered and at 0 K. 14,203 trials on interatomic potentials, ranked by the learned potential PET-MAD, proposed its forms, at the crystal's own composition. r²SCAN relaxed the best in a periodic bicrystal, whose boundaries are about 15 Å apart, and this is the lowest that ended soundly, or the simplest that ties with it. It was then set between two perfect crystals at r²SCAN's lattice, which were held at the offset of that bicrystal's grains, and r²SCAN relaxed the 21 Å between them again, in a slab with about 7 Å or more of each. At 0.95 guests per nm², a learned potential proposed the guest's sites, r²SCAN relaxed 6 of them, and the lowest sound one was taken. Each denser cell starts from that site in a smaller repeat, with no new search, so it needn't be the lowest form at its coverage, and whether it would form wasn't calculated. Every cell was relaxed as a bicrystal with guests at one of its two boundaries, whose grains could part and slide, and then between perfect crystals as the clean one was. The guests are an ordered array, and not a random one. The dilute guest had no moment over 0.1 μB, so no cell has spin.", "tests": "On 15 ordered grain boundaries in 11 conductors, 25 Å of each crystal in the slab changed the resistance by at most 0.5%. Relaxing a region about 10 Å thicker around each of those boundaries changed its resistance by at most 2%. As a second code, SIESTA with TBtrans repeated 200 of our smaller ordered boundaries in PBEsol, on the same structures and by the same formula. Of those, 95 had a guest, and 183 were drawn at random. It gave no result on 2 more. Our DFT code's whole resistance differed from SIESTA's by a median 1.3%, and by at most 20%. In seven null tests, in which the guest was the host's own atom in a shaken supercell, the resistance came within 1.5% of the clean boundary's, and our margin for a real change is twice that. Without the refined run, what the guests add in the main method moved by a median 0.2% of the clean boundary's resistance, and by at most 3%, in 51 cells of 19 cases. A null test at copper's coherent twin was then 3.6% off, so without that run the margin is 7% at a boundary that reflects under a tenth.", "lab_check": "We found no usable measurement of what a known amount of an impurity adds to a boundary's resistance. On elemental metals' clean boundaries this method missed its lab check, as in earlier studies, since real polycrystals resisted up to several times as much.", "the_dilute_site": {"about": "In r²SCAN, PBEsol and RPBE, on r²SCAN's structures, scaled to each method's lattice, at a fixed length and at 0 K. A negative energy favours the boundary over the guest's lowest such site in the bulk. In 20 tests, twice the area moved such an energy by about 0.04 eV on average (3 to 6% of the mean size), and by 0.2 eV at most. The lab check above isn't of these energies.", "sort": "in place of Sc", "distance_from_the_boundary's_plane_A": 1.12, "segregation_energy_eV": {"r²SCAN": -1.96, "PBEsol": -1.51, "RPBE": -1.52}}, "by_coverage": [{"guests_per_nm2": 0.95, "guests'_spacing_along_their_rows_and_between_those_A": [8.2, 12.9], "doubts": ["Some of these results are doubtful; see the notes after them."], "results": {"r²SCAN": {"specific_resistance_fOhm_m2": 2.03, "conductance_per_fOhm_m2": 0.2662, "perfect_crystal's_ballistic_conductance_per_fOhm_m2": 0.579, "percent_of_channels_reflected": 54.0, "program's_estimate_of_the_k_sum's_error_in_the_conductance_percent": 0.7}, "PBEsol": {"specific_resistance_fOhm_m2": 1.96, "conductance_per_fOhm_m2": 0.2721, "perfect_crystal's_ballistic_conductance_per_fOhm_m2": 0.582, "percent_of_channels_reflected": 53.2, "program's_estimate_of_the_k_sum's_error_in_the_conductance_percent": 0.7}, "LAK": {"specific_resistance_fOhm_m2": 2.07, "conductance_per_fOhm_m2": 0.2631, "perfect_crystal's_ballistic_conductance_per_fOhm_m2": 0.578, "percent_of_channels_reflected": 54.5, "program's_estimate_of_the_k_sum's_error_in_the_conductance_percent": 0.7}}, "clean_boundary's_specific_resistance_fOhm_m2": {"r²SCAN": 1.79, "PBEsol": 1.76, "LAK": 1.81}, "added_resistance_fOhm_m2": {"r²SCAN": 0.24, "PBEsol": 0.2, "LAK": 0.26}, "added_as_percent_of_the_clean": {"r²SCAN": 13, "PBEsol": 11, "LAK": 14}, "agreement": "All 3 methods with a value have it raise the resistance, by 11% to 14%.", "in_r²SCAN": {"guest's_neighbours_within_1.25_times_its_shortest_bonds_A": {"Al": [2.5, 2.5, 3.13, 3.13], "Sc": [2.57]}, "widening_over_the_clean_boundary_A": 0.03, "grains'_slide_from_the_start_A": 0.06, "largest_change_in_a_distance_under_3.5_A_from_the_start_A": 0.03, "guest's_Bader_charge_e": "left out, as the program doubted its basins"}, "notes_on_the_results": {"doubts": ["In r²SCAN and PBEsol and LAK this cell or the clean one lacks the second, refined self-consistent run, so their difference is less sure."]}}, {"guests_per_nm2": 1.89, "guests'_spacing_along_their_rows_and_between_those_A": [4.1, 12.9], "doubts": ["Some of these results are doubtful; see the notes after them."], "results": {"r²SCAN": {"specific_resistance_fOhm_m2": 2.2, "conductance_per_fOhm_m2": 0.2543, "perfect_crystal's_ballistic_conductance_per_fOhm_m2": 0.578, "percent_of_channels_reflected": 56.0, "program's_estimate_of_the_k_sum's_error_in_the_conductance_percent": 0.8}, "PBEsol": {"specific_resistance_fOhm_m2": 2.06, "conductance_per_fOhm_m2": 0.2642, "perfect_crystal's_ballistic_conductance_per_fOhm_m2": 0.581, "percent_of_channels_reflected": 54.5, "program's_estimate_of_the_k_sum's_error_in_the_conductance_percent": 0.7}, "LAK": {"specific_resistance_fOhm_m2": 2.29, "conductance_per_fOhm_m2": 0.2483, "perfect_crystal's_ballistic_conductance_per_fOhm_m2": 0.577, "percent_of_channels_reflected": 57.0, "program's_estimate_of_the_k_sum's_error_in_the_conductance_percent": 0.7}}, "clean_boundary's_specific_resistance_fOhm_m2": {"r²SCAN": 1.79, "PBEsol": 1.76, "LAK": 1.81}, "added_resistance_fOhm_m2": {"r²SCAN": 0.41, "PBEsol": 0.3, "LAK": 0.49}, "added_as_percent_of_the_clean": {"r²SCAN": 23, "PBEsol": 17, "LAK": 27}, "agreement": "All 3 methods with a value have it raise the resistance, by 17% to 27%.", "in_r²SCAN": {"guest's_neighbours_within_1.25_times_its_shortest_bonds_A": {"Al": [2.48, 2.49], "Sc": [2.63]}, "widening_over_the_clean_boundary_A": 0.09, "grains'_slide_from_the_start_A": 0.3, "largest_change_in_a_distance_under_3.5_A_from_the_start_A": 0.35, "guest's_Bader_charge_e": "left out, as the program doubted its basins"}, "notes_on_the_results": {"doubts": ["In r²SCAN and PBEsol and LAK this cell or the clean one lacks the second, refined self-consistent run, so their difference is less sure."]}}], "the_boundary": {"about": "In r²SCAN, for the clean boundary in the periodic bicrystal. A bond joins unlike atoms within 3.61 Å. An atom is disturbed if its neighbours lie, as a root mean square, over a tenth of the shortest bond from their places in either grain.", "lattice_constants_A": [4.087, 4.087, 4.087], "energy_J_m2": 0.948, "excess_volume_A3_per_A2": 0.36, "repeat's_area_A2": 52.8, "the_boundary's_plane_is": "no mirror or glide plane", "disturbed_atoms_per_nm2": 36.0, "net_bonds_missing_per_nm2": 7.6, "shortest_distances_A": {"bicrystal": {"Al–Al": 2.54, "Al–Sc": 2.85, "Sc–Sc": 3.39}, "bulk": {"Al–Al": 2.89, "Al–Sc": 2.89, "Sc–Sc": 4.09}}}, "structure_at_1.89_guests_per_nm2": {"guest's_place_among_the_atoms_between_counted_from_0": 28, "repeat_in_the_plane_A": [[4.0866, 0.0, 0.0], [0.0, 12.923, 0.0]], "lower_crystal": {"fills_the_heights_below_A": 4.184, "vectors_A": [[4.0866, 0.0, 0.0], [0.0, 12.923, 0.0], [0.0, -3.8769, 1.2923]], "atoms_A": [["Sc", 3.065, 8.656, 7.092], ["Al", 5.108, 6.717, 7.738], ["Al", 5.108, 9.302, 9.03], ["Al", 3.065, 7.363, 9.677]]}, "atoms_between_A": [["Al", 3.065, 9.943, 4.517], ["Sc", 3.065, 3.491, 4.509], ["Al", 1.021, 8.006, 5.162], ["Al", 1.021, 1.548, 5.155], ["Al", 3.065, 6.076, 5.811], ["Sc", 3.065, 12.533, 5.806], ["Al", 1.021, 4.144, 6.446], ["Al", 1.021, 10.589, 6.458], ["Al", 3.065, 2.203, 7.085], ["Sc", 3.065, 8.643, 7.12], ["Al", 1.021, 0.256, 7.726], ["Al", 1.021, 6.717, 7.762], ["Al", 3.065, 11.235, 8.394], ["Sc", 3.065, 4.784, 8.392], ["Al", 1.022, 9.306, 9.044], ["Al", 1.021, 2.855, 9.048], ["Sc", 3.065, 0.919, 9.631], ["Al", 3.064, 7.339, 9.776], ["Al", 1.021, 11.901, 10.31], ["Al", 1.021, 5.434, 10.356], ["Al", 3.064, 3.462, 10.985], ["Sc", 3.065, 9.96, 11.014], ["Al", 1.021, 7.931, 11.561], ["Al", 1.021, 1.546, 11.638], ["Al", 3.064, 12.68, 12.261], ["Sc", 3.064, 5.993, 12.477], ["Al", 1.021, 4.011, 12.671], ["Al", 1.021, 10.833, 12.877], ["Cl", 3.061, 9.638, 13.628], ["Sc", 3.064, 2.315, 13.861], ["Al", 1.02, 0.238, 14.113], ["Al", 1.02, 7.122, 14.27], ["Al", 1.02, 4.472, 15.176], ["Al", 1.019, 10.975, 15.663], ["Al", 3.063, 6.406, 15.751], ["Al", 3.063, 12.875, 15.987], ["Al", 1.019, 8.491, 16.538], ["Sc", 1.02, 1.907, 16.568], ["Al", 3.063, 3.866, 17.026], ["Al", 3.063, 10.38, 17.289], ["Sc", 1.02, 5.843, 17.791], ["Al", 1.019, 12.332, 17.994], ["Al", 3.063, 7.789, 18.435], ["Al", 3.063, 1.308, 18.519], ["Al", 1.02, 3.265, 19.103], ["Sc", 1.02, 9.709, 19.216], ["Al", 3.063, 5.194, 19.744], ["Al", 3.063, 11.68, 19.844], ["Al", 1.02, 7.121, 20.428], ["Sc", 1.02, 0.706, 20.488], ["Al", 3.063, 2.632, 21.086], ["Al", 3.063, 9.067, 21.11], ["Sc", 1.02, 4.551, 21.712], ["Al", 1.02, 11.026, 21.773], ["Al", 3.063, 0.047, 22.419], ["Al", 3.063, 6.484, 22.363], ["Al", 1.019, 1.987, 23.049], ["Sc", 1.02, 8.43, 23.033], ["Al", 3.063, 3.918, 23.678], ["Al", 3.063, 10.371, 23.7], ["Al", 1.02, 5.842, 24.321], ["Sc", 1.02, 12.318, 24.347], ["Al", 3.063, 7.778, 24.974], ["Al", 3.063, 1.331, 24.982]], "upper_crystal": {"fills_the_heights_above_A": 25.309, "vectors_A": [[-4.0866, 0.0, 0.0], [0.0, -12.923, 0.0], [0.0, 3.8769, 1.2923]], "atoms_A": [["Sc", 1.02, 9.723, 19.171], ["Al", -1.024, 11.661, 19.817], ["Al", -1.024, 9.076, 21.109], ["Al", 1.02, 11.015, 21.756]]}}, "run_times": ["r²SCAN relaxation between two leads, in our DFT code (108 atoms): 12 s on one H200.", "r²SCAN relaxation of a bicrystal and its third vector, in our DFT code, 4 runs (88 to 176 atoms): 22 to 132 s each on 32 vCPUs (AMD EPYC, Intel Xeon).", "r²SCAN relaxation between two leads, in our DFT code, 2 runs (108 to 216 atoms): 121 to 324 s each on 32 vCPUs (AMD EPYC 9755).", "r²SCAN transmission in our DFT code, 3 runs (156 to 312 atoms): 77 to 273 s each on one H100.", "PBEsol transmission in our DFT code, 3 runs (156 to 312 atoms): 66 to 283 s each on one H100.", "LAK transmission in our DFT code, 3 runs (156 to 312 atoms): 126 to 502 s each on one H100."]}